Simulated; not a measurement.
{"formula": "CeHoS3", "space_group": "P2_1/m", "property": "a calculation that gave no result", "of": {"calculation": "relaxation and ground state"}, "method": {"name": "r²SCAN", "program": "dft"}, "structure": {"cell": {"a": 11.095, "b": 4.002, "c": 21.704, "beta": 101.62}, "sites": [["Ce", "2e", 0.0912, 0.25, 0.364], ["Ce", "2e", 0.2016, 0.25, 0.0369], ["Ce", "2e", 0.3089, 0.25, 0.2334], ["Ce", "2e", 0.6971, 0.25, 0.2663], ["Ho", "2e", 0.0293, 0.25, 0.8509], ["Ho", "2e", 0.1792, 0.25, 0.5465], ["Ho", "2e", 0.4468, 0.25, 0.9165], ["Ho", "2e", 0.5223, 0.25, 0.5872], ["S", "2e", 0.0376, 0.25, 0.229], ["S", "2e", 0.1245, 0.25, 0.6632], ["S", "2e", 0.2537, 0.25, 0.8233], ["S", "2e", 0.3632, 0.25, 0.4642], ["S", "2e", 0.4538, 0.25, 0.1343], ["S", "2e", 0.4939, 0.25, 0.7193], ["S", "2e", 0.6439, 0.25, 0.0146], ["S", "2e", 0.658, 0.25, 0.4013], ["S", "2e", 0.7472, 0.25, 0.6732], ["S", "2e", 0.7944, 0.25, 0.8649], ["S", "2e", 0.9153, 0.25, 0.5363], ["S", "2e", 0.9421, 0.25, 0.0557]], "relaxed_in": null, "starting_structure": "a calculated one from the Open Quantum Materials Database"}, "notes_on_the_results": {"notes": ["It was stopped before it finished."]}, "run_times": {"relaxation_and_ground_state": ["The learned potential PET-OMat, first guess at the structure, which DFT may not use (40 atoms): 13 s on 4 vCPUs (AMD EPYC).", "r²SCAN single point, 39 runs (spin-polarised): from 3.1 min (40 atoms, 12 k-points) to 1.8 h (40 atoms, 60 k-points, light settings) on 16 vCPUs (AMD EPYC), summing to 32 h.", "r²SCAN single point, 10 runs (spin-polarised, light settings): from 15 min (40 atoms, 64 k-points) to 99 min (80 atoms, 30 k-points) on 32 vCPUs, summing to 9.0 h.", "r²SCAN relaxation, with its SCF unconverged, 2 runs (40 atoms, spin-polarised): 8.2 min (48 k-points) and 15 min (108 k-points) on 16 vCPUs (AMD EPYC).", "r²SCAN relaxation (40 atoms, 48 k-points, spin-polarised, 8 steps): 71 min on 32 vCPUs (AMD EPYC).", "r²SCAN single point, 8 runs (light settings): from 21 s (40 atoms, 60 k-points) to 5.0 min (80 atoms, 30 k-points, spin-polarised) on 16 vCPUs (AMD EPYC), summing to 30 min.", "r²SCAN single point, with its SCF unconverged, 13 runs (spin-polarised, light settings): from 9.8 min (40 atoms, 60 k-points) to 38 min (80 atoms, 30 k-points) on 16 vCPUs (AMD EPYC), summing to 5.2 h.", "Together these used 931 vCPU-hours."]}}